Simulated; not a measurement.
{"material": "amorphous Ca₀.₉Mg₀.₁O₁ on Ga₂AsSb", "family": "amorphous insulators on silicon, germanium and other cubic channels", "design": {"channel": "Ga2AsSb", "host": "Ca", "guest": "Mg", "share": 0.1, "nitrogen": 0}, "what": "one cell of amorphous Ca₀.₉Mg₀.₁O₁", "formula": "Ca51Mg6O57", "method": "Quenched from the melt with the learned potential PET-MAD, which also gave the vibrations, and relaxed with its cell in r²SCAN (our DFT code). The gap with vibrations is from one snapshot, so its difference from the gap at rest is noisy. A gap is at Γ. It passes over one filled level for every 20 anions, and up to as many empty ones that are spread over fewer than ten atoms. The optical permittivity is from r²SCAN in VASP.", "check_against_measurements": {"summary": "This method failed its check, against internal photoemission from one group on 12 channels and photoemission from seven groups on silicon. Between channels, a change in the insulator's conduction edge over the channel's valence edge was 0.68 eV off (root mean square), where 0.5 was allowed and predicting no change gives 0.70. A change of insulator was 0.69 eV off for electrons, against 0.64, and 0.87 for holes, against 0.92. Without silica, both were about twice as far off as predicting no change. Against internal photoemission, the conduction edges of insulators other than silica lay 0.5 eV too low on silicon, on average, and 0.5 eV too high on germanium. Barriers for holes were 0.7 eV too high on average, and Al₂O₃'s and HfO₂'s on silicon 0.9 to 2.3 eV too high. Nine of the alloy channels weren't compared, SiGe among them. The channel's gap, which the barrier for electrons subtracts, is unchecked, as are the density, the permittivity and the bonds.", "properties": {}}, "caveats": ["By our own rule, a cell is partly crystallised if its cations' strongest Bragg peak is over half a perfect crystal's. Glassy ones have 0.15 to 0.4 of it, and some lie between.", "The hybrid's gaps of these glasses can miss those of real films by about 2 eV either way. Silica's is 9.9 eV against a measured 8.9 (Afanas'ev and Stesmans, 2000)."], "quench_ps": 13.8, "partly_crystallised": false, "gap_ev": {"r2scan": 2.986, "hse06": 3.91, "dielectric_dependent_pbe0": 5.189, "dielectric_dependent_pbe0_with_vibrations": 4.804}, "cations": {"Ca": {"anions_around": 4.745, "median_bond_angstrom": 2.312}, "Mg": {"anions_around": 4.167, "median_bond_angstrom": 1.985}}, "largest_force_left_ev_angstrom": 0.009, "structure_from_learned_potential": {"lattice_angstrom": [[12.404, 0.0, 0.0], [0.0, 12.404, 0.0], [0.0, 0.0, 12.404]], "sites_fractional": [["Ca", 0.7564, 0.0684, 0.9129], ["O", 0.9853, 0.0541, 0.1708], ["O", 0.9561, 0.3576, 0.1096], ["Ca", 0.9835, 0.185, 0.0407], ["O", 0.6544, 0.004, 0.0542], ["Mg", 0.7278, 0.6158, 0.1064], ["Ca", 0.4645, 0.7542, 0.316], ["Ca", 0.0691, 0.9281, 0.0322], ["O", 0.6082, 0.5089, 0.5129], ["Ca", 0.6065, 0.9421, 0.4992], ["O", 0.0745, 0.9718, 0.7016], ["O", 0.3733, 0.728, 0.4771], ["Ca", 0.0344, 0.1316, 0.7788], ["Ca", 0.7985, 0.7089, 0.5722], ["Ca", 0.6132, 0.5876, 0.858], ["O", 0.6028, 0.1159, 0.8156], ["O", 0.9463, 0.4178, 0.8419], ["Ca", 0.8992, 0.0964, 0.3242], ["Ca", 0.1284, 0.6737, 0.9332], ["O", 0.0892, 0.6627, 0.3213], ["Ca", 0.5334, 0.6935, 0.5834], ["Ca", 0.5848, 0.8406, 0.05], ["O", 0.8082, 0.2221, 0.9964], ["O", 0.4347, 0.4249, 0.1119], ["Ca", 0.2547, 0.1206, 0.9938], ["Ca", 0.3209, 0.2906, 0.1635], ["O", 0.2023, 0.4223, 0.2343], ["O", 0.8819, 0.9293, 0.9663], ["O", 0.7859, 0.521, 0.2213], ["O", 0.9674, 0.1436, 0.4818], ["O", 0.0978, 0.0675, 0.928], ["O", 0.3287, 0.3733, 0.8318], ["Ca", 0.4117, 0.4922, 0.279], ["O", 0.4573, 0.8921, 0.9245], ["Ca", 0.5123, 0.0814, 0.9727], ["Ca", 0.8805, 0.3095, 0.4548], ["O", 0.4061, 0.147, 0.0969], ["O", 0.0556, 0.7464, 0.1052], ["O", 0.4863, 0.024, 0.3867], ["Ca", 0.4578, 0.6112, 0.0867], ["Ca", 0.7937, 0.3094, 0.8399], ["O", 0.14, 0.6744, 0.5487], ["Ca", 0.68, 0.5756, 0.363], ["O", 0.6127, 0.6666, 0.0177], ["O", 0.2162, 0.6223, 0.7836], ["O", 0.2849, 0.0673, 0.5906], ["Ca", 0.6503, 0.1285, 0.3563], ["Ca", 0.7909, 0.3425, 0.1617], ["O", 0.1332, 0.9291, 0.3829], ["Mg", 0.9456, 0.4677, 0.9943], ["Ca", 0.927, 0.6478, 0.231], ["Ca", 0.1467, 0.0666, 0.2625], ["Ca", 0.4719, 0.3895, 0.9355], ["Ca", 0.8927, 0.7537, 0.0005], ["O", 0.277, 0.8221, 0.6945], ["Ca", 0.0905, 0.7685, 0.6949], ["O", 0.2718, 0.1855, 0.3245], ["O", 0.789, 0.2406, 0.3131], ["Ca", 0.1821, 0.8099, 0.2391], ["Ca", 0.8097, 0.9657, 0.1307], ["Ca", 0.1675, 0.5868, 0.1707], ["O", 0.8353, 0.5801, 0.9855], ["Ca", 0.4008, 0.0248, 0.2269], ["O", 0.4102, 0.5889, 0.6704], ["O", 0.508, 0.8773, 0.6275], ["Mg", 0.339, 0.8827, 0.0405], ["O", 0.6367, 0.4044, 0.8076], ["O", 0.9831, 0.7372, 0.8407], ["O", 0.4473, 0.2646, 0.6026], ["O", 0.7075, 0.6455, 0.7183], ["O", 0.2302, 0.8284, 0.9409], ["O", 0.4398, 0.8554, 0.1619], ["O", 0.171, 0.267, 0.0439], ["O", 0.1022, 0.5068, 0.0176], ["O", 0.8128, 0.3016, 0.6353], ["Ca", 0.9171, 0.9088, 0.7752], ["Ca", 0.1541, 0.3775, 0.8816], ["O", 0.3488, 0.0912, 0.8429], ["Ca", 0.3864, 0.1526, 0.4727], ["Ca", 0.002, 0.5688, 0.4788], ["Ca", 0.3454, 0.8944, 0.5464], ["O", 0.3275, 0.4529, 0.4342], ["O", 0.4333, 0.5778, 0.9078], ["Ca", 0.1889, 0.3452, 0.3956], ["Ca", 0.72, 0.4705, 0.6444], ["O", 0.5471, 0.61, 0.254], ["O", 0.3158, 0.6582, 0.2357], ["O", 0.7594, 0.988, 0.3204], ["Mg", 0.2805, 0.6725, 0.6322], ["O", 0.6649, 0.1116, 0.5355], ["Mg", 0.1052, 0.3812, 0.1213], ["Mg", 0.3387, 0.5241, 0.7941], ["Ca", 0.366, 0.7479, 0.8376], ["Ca", 0.6073, 0.2257, 0.6719], ["O", 0.6401, 0.7622, 0.4466], ["O", 0.2329, 0.9671, 0.1386], ["Ca", 0.83, 0.1176, 0.6011], ["O", 0.7912, 0.7668, 0.1563], ["Ca", 0.4838, 0.9887, 0.7628], ["O", 0.9282, 0.8229, 0.6049], ["Ca", 0.7573, 0.8128, 0.3264], ["Ca", 0.3078, 0.2233, 0.7195], ["Ca", 0.248, 0.6183, 0.411], ["Ca", 0.2244, 0.9623, 0.7986], ["O", 0.8623, 0.0867, 0.7687], ["O", 0.0334, 0.397, 0.4751], ["O", 0.1258, 0.2758, 0.7305], ["O", 0.8915, 0.543, 0.618], ["Ca", 0.9923, 0.3831, 0.6628], ["Ca", 0.1133, 0.0425, 0.5391], ["O", 0.8728, 0.6929, 0.3992], ["Ca", 0.0262, 0.7966, 0.4506], ["Ca", 0.4472, 0.4421, 0.5648], ["Ca", 0.8789, 0.594, 0.7959]]}, "structure_after_r2scan": {"lattice_angstrom": [[12.476, 0.41, -0.236], [0.41, 12.309, 0.008], [-0.236, 0.008, 12.443]], "sites_fractional": [["Ca", 0.7504, 0.0775, 0.9158], ["O", 0.9959, 0.0543, 0.1676], ["O", 0.9617, 0.3615, 0.1117], ["Ca", 0.9854, 0.188, 0.0418], ["O", 0.6561, 0.9978, 0.0495], ["Mg", 0.7375, 0.6129, 0.0876], ["Ca", 0.4556, 0.7519, 0.3224], ["Ca", 0.0685, 0.9317, 0.0317], ["O", 0.6054, 0.5078, 0.507], ["Ca", 0.6106, 0.945, 0.5081], ["O", 0.0695, 0.9742, 0.7032], ["O", 0.3679, 0.7256, 0.4873], ["Ca", 0.0306, 0.1372, 0.7788], ["Ca", 0.7926, 0.7128, 0.5686], ["Ca", 0.5927, 0.5687, 0.8362], ["O", 0.5901, 0.1009, 0.8174], ["O", 0.9516, 0.414, 0.8409], ["Ca", 0.9169, 0.0782, 0.327], ["Ca", 0.128, 0.6713, 0.9296], ["O", 0.0772, 0.6711, 0.3212], ["Ca", 0.5371, 0.6901, 0.5843], ["Ca", 0.5954, 0.8293, 0.0465], ["O", 0.8081, 0.2306, 0.9969], ["O", 0.432, 0.4198, 0.1255], ["Ca", 0.2558, 0.1151, 0.9987], ["Ca", 0.3237, 0.2877, 0.1721], ["O", 0.206, 0.4305, 0.2383], ["O", 0.8846, 0.9386, 0.9637], ["O", 0.782, 0.5226, 0.2143], ["O", 0.9726, 0.1444, 0.4817], ["O", 0.0979, 0.0708, 0.9295], ["O", 0.3223, 0.3662, 0.8342], ["Ca", 0.4002, 0.4965, 0.2857], ["O", 0.4516, 0.8803, 0.9309], ["Ca", 0.5053, 0.0694, 0.9707], ["Ca", 0.8969, 0.3098, 0.4435], ["O", 0.4096, 0.1466, 0.096], ["O", 0.0522, 0.7533, 0.1016], ["O", 0.5051, 0.0334, 0.3808], ["Ca", 0.4691, 0.6016, 0.0902], ["Ca", 0.8081, 0.3044, 0.8286], ["O", 0.1365, 0.6868, 0.5474], ["Ca", 0.6765, 0.5706, 0.3592], ["O", 0.6097, 0.6492, 0.0039], ["O", 0.214, 0.6252, 0.7779], ["O", 0.2893, 0.0707, 0.5804], ["Ca", 0.6653, 0.1277, 0.3581], ["Ca", 0.7977, 0.3399, 0.1592], ["O", 0.1083, 0.9411, 0.3807], ["Mg", 0.9502, 0.4676, 0.991], ["Ca", 0.9171, 0.6464, 0.2323], ["Ca", 0.1564, 0.0741, 0.2628], ["Ca", 0.4524, 0.3766, 0.9553], ["Ca", 0.8965, 0.7601, 0.9972], ["O", 0.2824, 0.8244, 0.702], ["Ca", 0.0864, 0.7699, 0.6947], ["O", 0.2775, 0.1908, 0.325], ["O", 0.7999, 0.2329, 0.3083], ["Ca", 0.1609, 0.8183, 0.2437], ["Ca", 0.8125, 0.9661, 0.13], ["Ca", 0.1619, 0.5967, 0.1699], ["O", 0.847, 0.5888, 0.9801], ["Ca", 0.4181, 0.0209, 0.2242], ["O", 0.421, 0.5891, 0.6875], ["O", 0.5105, 0.8782, 0.6253], ["Mg", 0.3424, 0.8681, 0.0535], ["O", 0.6462, 0.3908, 0.778], ["O", 0.9792, 0.7419, 0.8364], ["O", 0.4425, 0.265, 0.605], ["O", 0.6971, 0.6407, 0.7108], ["O", 0.2305, 0.8201, 0.9503], ["O", 0.4612, 0.8483, 0.1651], ["O", 0.1759, 0.2664, 0.0501], ["O", 0.1033, 0.5077, 0.0169], ["O", 0.8401, 0.3099, 0.6208], ["Ca", 0.9127, 0.9192, 0.7735], ["Ca", 0.1524, 0.3697, 0.8844], ["O", 0.3407, 0.0832, 0.8444], ["Ca", 0.3942, 0.1532, 0.4717], ["Ca", 0.0031, 0.5774, 0.4801], ["Ca", 0.3448, 0.8937, 0.5556], ["O", 0.3254, 0.4633, 0.4434], ["O", 0.4243, 0.5586, 0.917], ["Ca", 0.197, 0.3533, 0.3998], ["Ca", 0.729, 0.4665, 0.6328], ["O", 0.5334, 0.6034, 0.2623], ["O", 0.3022, 0.674, 0.2419], ["O", 0.7757, 0.9802, 0.3174], ["Mg", 0.2858, 0.6766, 0.6327], ["O", 0.6715, 0.1139, 0.5384], ["Mg", 0.1094, 0.3851, 0.1251], ["Mg", 0.3339, 0.5165, 0.7946], ["Ca", 0.3639, 0.7372, 0.847], ["Ca", 0.6007, 0.2185, 0.6826], ["O", 0.6316, 0.7624, 0.444], ["O", 0.2434, 0.9651, 0.1462], ["Ca", 0.8374, 0.1278, 0.5971], ["O", 0.7815, 0.7679, 0.1433], ["Ca", 0.4758, 0.9738, 0.7684], ["O", 0.913, 0.8328, 0.6047], ["Ca", 0.7326, 0.8121, 0.3134], ["Ca", 0.3068, 0.2178, 0.7176], ["Ca", 0.2397, 0.6294, 0.4125], ["Ca", 0.2193, 0.957, 0.8113], ["O", 0.8532, 0.1109, 0.7734], ["O", 0.0408, 0.4035, 0.4725], ["O", 0.1278, 0.2691, 0.7312], ["O", 0.896, 0.5542, 0.6174], ["Ca", 0.9996, 0.3887, 0.6581], ["Ca", 0.1164, 0.0452, 0.5421], ["O", 0.8608, 0.6962, 0.3955], ["Ca", 0.0045, 0.8099, 0.4488], ["Ca", 0.4536, 0.4429, 0.5696], ["Ca", 0.8726, 0.6004, 0.794]]}, "run_times": ["r²SCAN and HSE06 on the channel's crystal in our DFT code (8 atoms): 91 s on 16 vCPUs (AMD EPYC).", "melt, quench and vibrations of the glass with PET-MAD, 6 runs (114 atoms): 2,491 to 3,576 s each on 4 vCPUs (AMD EPYC).", "r²SCAN relaxation of the glass in our DFT code, 6 runs (114 atoms): 143 to 1,750 s each on 16 vCPUs (AMD EPYC, Intel Xeon).", "levels of the glass in our DFT code, once with HSE06 and twice with dielectric-dependent PBE0, 6 runs (114 atoms): 460 to 734 s each on 16 vCPUs (AMD EPYC, Intel Xeon).", "melt and quench of the insulator on the channel with PET-MAD, 10 runs (258 atoms): 601 to 1,507 s each on 16 vCPUs (AMD EPYC, Intel Xeon).", "r²SCAN relaxation of the stack in our DFT code, 10 runs (258 atoms): 373 to 767 s each on 16 vCPUs (AMD EPYC, Intel Xeon)."]}